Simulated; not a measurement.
{"formula": "C17H15BrN2O3", "space_group": "P-1", "property": "band gap", "method": {"name": "HSE06, without phonons or spin–orbit coupling, but for the values that name the coupling", "program": "dft", "known_error": "In our tests on crystals of molecules or rare-gas atoms, HSE06's gap was 2 to 4.6 eV narrower than our G₀W₀'s and 3.8 narrower than one measured band gap, though 0.3 above one edge of absorption."}, "notes": ["HSE06's band edges were sought on its k-mesh, at points where the ground state's bands lie at or near their edges, and where its own levels pointed to a narrower gap. So a place that symmetry doesn't fix is usually taken from those bands, and is only rough.", "Coordinates of k are in the reciprocal axes of the conventional cell."], "structure": {"cell": {"a": 7.713, "b": 9.487, "c": 11.29, "alpha": 87.8, "beta": 79.83, "gamma": 71.97}, "sites": [["C", "2i", 0.0096, 0.2255, 0.3989], ["C", "2i", 0.0291, 0.6209, 0.597], ["C", "2i", 0.0464, 0.9164, 0.264], ["C", "2i", 0.0573, 0.4528, 0.3143], ["C", "2i", 0.1375, 0.146, 0.3048], ["C", "2i", 0.1703, 0.7701, 0.8694], ["C", "2i", 0.1871, 0.3712, 0.2203], ["C", "2i", 0.1992, 0.087, 0.8439], ["C", "2i", 0.2041, 0.9824, 0.2741], ["C", "2i", 0.2271, 0.2188, 0.2159], ["C", "2i", 0.3268, 0.9799, 0.1492], ["C", "2i", 0.3233, 0.8857, 0.3597], ["C", "2i", 0.3266, 0.9374, 0.4727], ["C", "2i", 0.4251, 0.7392, 0.3254], ["C", "2i", 0.4298, 0.8437, 0.5505], ["C", "2i", 0.4677, 0.3008, 0.4843], ["C", "2i", 0.4703, 0.3527, 0.5976], ["H", "2i", 0.0257, 0.5723, 0.3179], ["H", "2i", 0.0605, 0.8282, 0.531], ["H", "2i", 0.128, 0.5578, 0.5229], ["H", "2i", 0.1139, 0.6931, 0.9254], ["H", "2i", 0.1222, 0.1932, 0.8896], ["H", "2i", 0.2004, 0.7352, 0.775], ["H", "2i", 0.2902, 0.1069, 0.7639], ["H", "2i", 0.2493, 0.0502, 0.5016], ["H", "2i", 0.2948, 0.7756, 0.9], ["H", "2i", 0.2797, 0.0136, 0.9043], ["H", "2i", 0.3863, 0.3725, 0.4237], ["H", "2i", 0.3911, 0.4655, 0.6259], ["H", "2i", 0.4226, 0.1406, 0.0517], ["H", "2i", 0.4219, 0.6975, 0.2381], ["H", "2i", 0.4313, 0.8856, 0.6382], ["O", "2i", 0.0274, 0.9104, 0.8879], ["O", "2i", 0.0273, 0.8078, 0.3201], ["O", "2i", 0.4002, 0.8722, 0.0813], ["N", "2i", 0.0739, 0.015, 0.8094], ["N", "2i", 0.3436, 0.1176, 0.1287], ["Br", "2i", 0.3063, 0.4676, 0.0962]], "relaxed_in": "r²SCAN+rVV10", "starting_structure": "a measured one from the Crystallography Open Database"}, "values": {"band_gap_eV": 4.57, "gap_type": "indirect", "valence_top_at": "zone-boundary point k = (0, 0.5, −0.5)", "conduction_bottom_at": "near k = (0.3, 0.24, 0.25)", "least_direct_gap_eV": 4.6, "least_direct_gap_at": "Γ", "band_gap_with_spin_orbit_eV": 4.57}, "ground_state": {"method": "r²SCAN+rVV10", "program": "dft", "energy_above_hull_meV_per_atom": 284, "band_gap_eV": 3.77, "magnetic_order": "none"}, "notes_on_the_results": {"notes": ["Spin–orbit coupling doesn't change the gap in r²SCAN on this structure, and so is taken not to change HSE06's.", "The remaining notes are on the crystal's structure and ground state.", "Its volume ends 5% smaller than in the measured structure from which it began. The calculation leaves out thermal and zero-point expansion."]}, "run_times": {"this_property": ["HSE06 single point with band energies (76 atoms, 12 k-points, bands at 8 k-points): 71 s on 32 vCPUs (Intel Xeon).", "r²SCAN single point, 2 runs (76 atoms): 14 s (12 k-points) and 57 s (60 k-points) on 16 vCPUs (Intel Xeon).", "r²SCAN single point with band energies, 2 runs (76 atoms, 12 k-points): 30 s (bands at 70 k-points) and 38 s (bands at 45 k-points) on 16 vCPUs.", "r²SCAN+SOC single point with band energies (76 atoms, 12 k-points, with a search for the band edges over many further k-points): 56 s on 16 vCPUs (Intel Xeon).", "Together these used 90 vCPU-minutes.", "Of these, the runs added for a study of the band edges with spin–orbit coupling (methods run: r²SCAN, r²SCAN+SOC) used 52 vCPU-minutes.", "A calculation may also rest on runs that weren't added for it."]}}